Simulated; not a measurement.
{"material": "amorphous SiO₂/largely crystalline HfO₂ with an oxide layer of 50% Dy and 50% Ta", "family": "dipole layers between amorphous silica and largely crystalline hafnia", "design": {"dopant": "Ta", "codopant": "Dy", "share": 50}, "added_cations_1e14_per_cm2": {"Dy": 3.63, "Ta": 3.63}, "method": "Learned potentials made this structure. NEP89 quenched the two films, and PET-MAD relaxed them, and then, with every mass set to 25 u, melted the middle of the stack at 5000 K, held it at 3200 K for 4.5 ps, cooled it to 1400 K in 9 ps and then to 100 K, and relaxed it. r²SCAN in our DFT code at 500 eV (PAW, Γ point, dipole correction) then relaxed it for up to 12 steps, towards 0.12 eV/Å. Atoms tagged 0 stayed where the potentials put them, and those tagged 2 moved as one body. The undoped stacks' and crystalline oxides' values were calculated beforehand in our DFT code, with the same PAW files. A threshold shift is the vacuum step of a blank, which is the same stack with a layer of HfO₂, less this stack's. The learned potential is poor for open 4f shells, so it melted Y in place of Dy, and only the DFT relaxation tells the two apart. There Dy is trivalent, with its 4f electrons held in the core, so their levels are left out of the gap.", "check_against_measurements": "This method missed its check: for six elements, differences between mean shifts were 0.32 V off, where 0.25 was allowed and predicting no change gives 0.44. That supports a large change's direction, and not its size. The other quantities are unchecked. Measured with Dy alone, in other stacks: about −0.25 V from a 1 nm cap, of which an unknown share reached the interface (Van Elshocht et al., Journal of Vacuum Science and Technology B 27, 209, 2009).", "limits": "There is no silicon channel, gate metal or fixed charge, and the layer was put at the interface by hand. The potentials have no explicit long-range electrostatics. PET-MAD's energies favour large dipoles more than r²SCAN's do, so it probably exaggerates differences between layers. The slab's free faces can set its gap. The melt's height is fixed by an assumed volume for each oxide, which the added thickness mostly repeats.", "note": "This is one small glass. Its step scatters from glass to glass by 0.6 to 1.2 V, depending on the layer, so only the mean of many is a prediction. A state's shares are as our DFT code divides it among the atoms, and another division would give other shares.", "caution": "Some of these results are doubtful; see the notes after them.", "zero_of_the_shifts": "The blank only adds HfO₂ to HfO₂, which should shift nothing, yet its vacuum step lies 0.26 ± 0.05 V from that of the stack with no layer, for an unknown cause. So the zero of these shifts is unsure by about that much, and those from the blank were mostly more negative than the measured ones. This layer's mean shift is negative from the blank and positive from the stack with no layer, so the calculation doesn't show which way it moves a threshold.", "threshold_shift_of_all_cells_V": {"mean": -0.116, "standard_error": 0.074, "cells": 128, "mean_from_the_stack_with_no_layer": 0.149}, "r2SCAN": {"vacuum_step_hafnia_less_silica_eV": -0.861, "slab_gap_eV": 3.288, "highest_filled_state_shares": {"O": 0.95, "Si": 0.0, "Hf": 0.05, "Dy": 0.0, "Ta": 0.0}, "lowest_empty_state_shares": {"O": 0.35, "Si": 0.04, "Hf": 0.0, "Dy": 0.0, "Ta": 0.61}, "threshold_shift_V": -0.731, "largest_force_left_eV_per_angstrom": 0.055, "dopants": {"Dy": {"effective_coordination_number": 4.91, "oxygen_bond_angstrom": 2.238, "share_of_its_oxygens_on_Si": 0.48, "share_of_its_oxygens_on_Hf": 0.71}, "Ta": {"effective_coordination_number": 4.9, "oxygen_bond_angstrom": 1.922, "share_of_its_oxygens_on_Si": 0.32, "share_of_its_oxygens_on_Hf": 0.63}}, "Si_O_Si_bridges": 40, "oxygens_on_one_Si": 16, "O_O_bonds": 0}, "structure_from_the_learned_potentials": {"cell_angstrom": [10.5, 10.5, 29.0], "elements": "O O O Si O Si O Si O O O Si Si O Si O Si O O Si O O O Si Si O O O Si Si O Si O Si O Si O Si O Si O O Si O Si O O O O Si O O O O O O O O O O Si O Si O Si O O O O O Si O O O O O Hf O Hf Hf Hf Hf O O O O Hf O O Hf O O Hf O O Hf O O Hf O O O Hf O O O O Hf O Hf Hf O O O Hf O Hf O Hf O Hf O O Hf O O O O O O O O O O Hf Hf O Hf O Hf O O Hf O O O O Dy Ta O O O O Dy O O O O Ta O O O Dy Dy O Ta O Ta", "tags": "000101100101110000010110110111000110101010011011010010101100001101010001111121112211212122222212221121112121221222111212111222212112112122122112111111111111111111111111", "positions_angstrom": [[5.747, 2.725, 7.398], [1.735, 3.892, 5.429], [0.318, 4.396, 7.576], [6.203, 3.08, 8.96], [6.294, 5.914, 7.258], [5.785, 3.764, 13.574], [1.777, 10.325, 14.181], [0.259, 4.372, 5.948], [9.318, 0.576, 5.168], [1.284, 7.905, 14.97], [5.131, 6.697, 5.162], [9.677, 5.542, 11.606], [0.688, 4.872, 9.11], [2.099, 8.432, 12.417], [8.843, 1.992, 5.828], [10.344, 5.91, 5.545], [7.461, 5.685, 8.36], [9.013, 8.357, 5.807], [1.593, 8.544, 7.532], [6.652, 7.966, 10.32], [6.5, 4.325, 5.207], [5.587, 8.871, 9.557], [9.807, 5.108, 10.055], [5.953, 2.95, 5.809], [1.601, 7.928, 9.011], [8.006, 8.901, 10.29], [3.918, 0.04, 8.394], [1.676, 3.968, 9.963], [2.212, 8.771, 14.016], [4.219, 8.951, 8.728], [9.634, 3.344, 5.338], [9.035, 6.769, 6.009], [1.346, 0.962, 8.2], [2.66, 1.211, 13.925], [4.939, 3.578, 9.804], [6.416, 5.857, 5.628], [0.545, 8.568, 10.128], [2.049, 9.017, 6.049], [6.834, 1.881, 9.925], [10.226, 0.905, 8.231], [7.025, 6.566, 9.645], [4.352, 7.884, 7.501], [3.193, 3.701, 6.157], [1.343, 6.366, 8.934], [6.995, 6.67, 12.916], [0.735, 9.336, 5.192], [3.03, 8.346, 9.653], [6.199, 7.727, 11.879], [9.304, 1.963, 7.397], [6.663, 1.584, 11.541], [8.743, 6.346, 7.582], [9.842, 10.011, 7.504], [10.381, 5.595, 17.916], [4.4, 3.028, 5.244], [7.228, 8.084, 18.052], [3.531, 5.275, 6.638], [2.426, 1.727, 12.455], [4.158, 0.823, 14.509], [7.236, 1.981, 5.493], [2.794, 10.474, 6.156], [9.833, 9.723, 5.904], [7.792, 6.409, 5.054], [0.7, 8.143, 11.726], [8.191, 5.573, 15.175], [3.943, 6.858, 6.264], [9.889, 0.853, 9.799], [7.516, 4.09, 8.677], [0.373, 6.595, 11.926], [2.828, 7.73, 5.451], [3.059, 2.506, 7.279], [2.815, 0.906, 7.509], [10.094, 9.201, 12.332], [7.236, 0.42, 14.36], [4.142, 2.749, 17.894], [8.328, 6.326, 12.05], [0.641, 8.792, 17.91], [0.493, 5.667, 23.516], [5.771, 2.534, 20.223], [7.436, 1.54, 15.815], [2.446, 9.526, 18.728], [2.244, 8.331, 22.411], [7.492, 5.668, 23.516], [8.761, 5.303, 20.104], [9.24, 2.776, 15.355], [7.494, 6.92, 21.932], [8.881, 0.365, 16.756], [9.242, 8.331, 22.414], [7.26, 10.445, 19.022], [7.491, 4.196, 22.128], [5.74, 3.08, 22.418], [0.492, 9.446, 22.128], [9.241, 4.52, 23.943], [7.494, 0.415, 23.522], [7.49, 1.669, 21.94], [6.227, 5.337, 13.305], [0.493, 0.414, 23.522], [5.747, 9.768, 23.943], [2.242, 4.518, 23.945], [3.838, 1.876, 19.799], [4.344, 0.115, 18.998], [7.495, 9.449, 22.124], [5.781, 8.024, 20.34], [7.464, 6.8, 19.747], [7.716, 5.61, 17.762], [5.737, 1.712, 23.894], [5.967, 8.691, 16.068], [2.241, 6.96, 23.883], [0.644, 1.761, 19.779], [5.742, 6.963, 23.886], [3.991, 5.667, 23.514], [7.599, 1.723, 19.79], [3.989, 4.194, 22.126], [9.24, 9.766, 23.946], [9.244, 1.71, 23.894], [3.667, 1.222, 16.569], [5.515, 6.186, 16.323], [0.638, 6.994, 16.664], [2.24, 1.708, 23.896], [4.034, 7.643, 16.245], [5.74, 4.522, 23.94], [5.772, 9.64, 17.942], [5.486, 5.528, 19.346], [2.251, 3.03, 20.271], [2.24, 3.077, 22.42], [0.492, 6.919, 21.93], [3.993, 6.92, 21.93], [2.245, 9.765, 23.941], [2.142, 0.398, 20.18], [9.245, 6.961, 23.888], [8.918, 8.177, 20.027], [1.923, 1.014, 17.815], [0.492, 1.667, 21.938], [2.562, 6.647, 17.084], [4.341, 8.111, 18.258], [9.24, 3.08, 22.419], [4.186, 6.936, 19.88], [3.989, 1.668, 21.938], [5.745, 8.331, 22.411], [9.757, 0.38, 19.392], [3.995, 0.415, 23.521], [3.997, 9.447, 22.127], [3.424, 9.69, 16.736], [9.128, 9.308, 18.331], [0.492, 4.194, 22.128], [6.697, 2.908, 12.483], [8.144, 0.837, 11.893], [2.163, 2.051, 15.285], [5.645, 9.722, 13.712], [9.153, 10.144, 11.004], [0.454, 5.288, 15.315], [4.257, 3.702, 13.141], [6.236, 3.277, 15.118], [7.142, 7.656, 14.197], [3.316, 3.271, 11.22], [0.0, 2.916, 18.102], [2.493, 8.094, 20.171], [5.567, 0.497, 11.916], [3.784, 8.399, 14.327], [9.174, 4.361, 18.575], [9.809, 4.348, 12.71], [9.12, 7.813, 16.5], [5.774, 0.855, 16.792], [5.788, 4.283, 17.54], [0.276, 1.494, 16.465], [9.269, 2.843, 20.266], [9.528, 4.48, 14.598], [7.629, 2.983, 18.107], [7.343, 7.147, 16.199]]}, "structure_after_r2SCAN": {"cell_angstrom": [10.5, 10.5, 29.0], "elements": "O O O Si O Si O Si O O O Si Si O Si O Si O O Si O O O Si Si O O O Si Si O Si O Si O Si O Si O Si O O Si O Si O O O O Si O O O O O O O O O O Si O Si O Si O O O O O Si O O O O O Hf O Hf Hf Hf Hf O O O O Hf O O Hf O O Hf O O Hf O O Hf O O O Hf O O O O Hf O Hf Hf O O O Hf O Hf O Hf O Hf O O Hf O O O O O O O O O O Hf Hf O Hf O Hf O O Hf O O O O Dy Ta O O O O Dy O O O O Ta O O O Dy Dy O Ta O Ta", "tags": "000101100101110000010110110111000110101010011011010010101100001101010001111121112211212122222212221121112121221222111212111222212112112122122112111111111111111111111111", "positions_angstrom": [[5.747, 2.725, 7.398], [1.735, 3.892, 5.429], [0.318, 4.396, 7.576], [6.204, 3.096, 8.943], [6.294, 5.914, 7.258], [5.864, 3.829, 13.478], [1.951, 10.383, 13.987], [0.259, 4.372, 5.948], [9.318, 0.576, 5.168], [1.422, 7.975, 14.803], [5.131, 6.697, 5.162], [9.746, 5.596, 11.531], [0.704, 4.898, 9.083], [2.2, 8.461, 12.278], [8.843, 1.992, 5.828], [10.344, 5.91, 5.545], [7.461, 5.685, 8.36], [9.013, 8.357, 5.807], [1.593, 8.544, 7.532], [6.692, 8.008, 10.261], [6.5, 4.325, 5.207], [5.625, 8.899, 9.494], [9.814, 5.169, 9.98], [5.953, 2.95, 5.809], [1.626, 7.93, 9.003], [8.054, 8.924, 10.213], [3.918, 0.04, 8.394], [1.675, 4.001, 9.952], [2.37, 8.829, 13.861], [4.23, 8.96, 8.718], [9.634, 3.344, 5.338], [9.035, 6.769, 6.009], [1.346, 0.962, 8.2], [2.819, 1.276, 13.786], [4.969, 3.659, 9.778], [6.416, 5.857, 5.628], [0.558, 8.578, 10.098], [2.049, 9.017, 6.049], [6.806, 1.857, 9.848], [10.226, 0.905, 8.231], [7.023, 6.578, 9.628], [4.352, 7.884, 7.501], [3.193, 3.701, 6.157], [1.382, 6.373, 8.892], [7.105, 6.733, 12.818], [0.735, 9.336, 5.192], [3.055, 8.338, 9.644], [6.254, 7.772, 11.818], [9.304, 1.963, 7.397], [6.669, 1.548, 11.456], [8.743, 6.346, 7.582], [9.842, 10.011, 7.504], [10.554, 5.722, 17.775], [4.4, 3.028, 5.244], [7.408, 8.201, 17.894], [3.531, 5.275, 6.638], [2.584, 1.81, 12.321], [4.318, 0.912, 14.372], [7.236, 1.981, 5.493], [2.794, 10.474, 6.156], [9.833, 9.723, 5.904], [7.792, 6.409, 5.054], [0.758, 8.154, 11.696], [8.315, 5.652, 15.039], [3.943, 6.858, 6.264], [9.915, 0.865, 9.796], [7.516, 4.09, 8.677], [0.495, 6.586, 11.861], [2.828, 7.73, 5.451], [3.059, 2.506, 7.279], [2.815, 0.906, 7.509], [10.139, 9.172, 12.332], [7.396, 0.497, 14.232], [4.31, 2.876, 17.71], [8.455, 6.473, 11.954], [0.783, 8.948, 17.716], [0.682, 5.838, 23.322], [5.963, 2.68, 20.016], [7.584, 1.64, 15.67], [2.588, 9.654, 18.548], [2.433, 8.502, 22.218], [7.681, 5.838, 23.322], [8.94, 5.447, 19.944], [9.381, 2.854, 15.224], [7.682, 7.091, 21.739], [9.006, 0.455, 16.608], [9.431, 8.502, 22.22], [7.416, 10.571, 18.893], [7.679, 4.367, 21.934], [5.928, 3.251, 22.224], [0.68, 9.617, 21.935], [9.43, 4.69, 23.75], [7.682, 0.586, 23.328], [7.679, 1.84, 21.747], [6.394, 5.358, 13.142], [0.681, 0.585, 23.329], [5.936, 9.939, 23.75], [2.431, 4.688, 23.752], [4.021, 2.017, 19.619], [4.464, 0.288, 18.714], [7.684, 9.619, 21.931], [5.952, 8.193, 20.141], [7.639, 6.939, 19.594], [7.893, 5.728, 17.592], [5.926, 1.883, 23.701], [6.103, 8.794, 15.94], [2.429, 7.131, 23.69], [0.837, 1.901, 19.588], [5.931, 7.134, 23.692], [4.18, 5.838, 23.32], [7.802, 1.852, 19.615], [4.178, 4.365, 21.932], [9.429, 9.937, 23.753], [9.432, 1.881, 23.701], [3.821, 1.309, 16.436], [5.666, 6.283, 16.203], [0.789, 7.113, 16.514], [2.428, 1.878, 23.703], [4.179, 7.736, 16.114], [5.928, 4.693, 23.746], [5.953, 9.758, 17.809], [5.683, 5.687, 19.183], [2.435, 3.172, 20.069], [2.429, 3.248, 22.227], [0.681, 7.09, 21.737], [4.181, 7.091, 21.737], [2.433, 9.936, 23.748], [2.328, 0.532, 20.011], [9.433, 7.132, 23.694], [9.098, 8.317, 19.852], [2.063, 1.157, 17.674], [0.681, 1.838, 21.745], [2.697, 6.805, 17.001], [4.514, 8.261, 18.088], [9.429, 3.25, 22.226], [4.356, 7.082, 19.702], [4.178, 1.839, 21.745], [5.934, 8.502, 22.218], [9.906, 0.548, 19.204], [4.183, 0.586, 23.328], [4.186, 9.618, 21.934], [3.495, 9.781, 16.538], [9.291, 9.447, 18.167], [0.681, 4.365, 21.935], [6.653, 2.887, 12.364], [8.16, 0.82, 11.801], [2.293, 2.1, 15.133], [5.787, 9.765, 13.653], [9.213, 10.12, 10.984], [0.6, 5.384, 15.171], [4.31, 3.875, 13.14], [6.373, 3.363, 14.996], [7.26, 7.722, 14.089], [3.364, 3.459, 11.208], [0.154, 3.039, 17.906], [2.673, 8.247, 19.991], [5.615, 0.424, 11.819], [3.931, 8.447, 14.177], [9.34, 4.49, 18.422], [9.832, 4.378, 12.596], [9.278, 7.902, 16.324], [5.932, 0.936, 16.623], [5.953, 4.385, 17.412], [0.416, 1.578, 16.32], [9.458, 3.011, 20.071], [9.664, 4.562, 14.491], [7.804, 3.098, 17.923], [7.495, 7.234, 16.076]]}, "notes_on_the_results": {"known_limit": "Where our DFT code holds a lanthanide's 4f shell in the core, it uses pslibrary's PAW files with an added f projector. That projector was set by agreement with VASP, so a repeat in VASP isn't wholly independent. "}, "run_times": ["melt and quench of 2 cells with the learned potential PET-MAD, 64 runs (168 atoms): 2,017 to 6,355 s each on 4 vCPUs (AMD EPYC, Intel Xeon).", "r²SCAN relaxation in our DFT code, 128 runs (168 atoms): 111 to 1,017 s each on 16 vCPUs (AMD EPYC, Intel Xeon).", "HSE06 single point in our DFT code, 4 runs (168 atoms): 610 to 1,222 s each on 16 vCPUs (AMD EPYC, Intel Xeon)."]}